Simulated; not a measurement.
{"formula": "RbGd2CuS4", "space_group": "Cmcm", "property": "surface energy and band edges", "of": {"face": "(1 0 0)", "termination": "RbGd2CuS4, with RbGd2CuS4 at 2.00 Å beneath it as cut"}, "method": {"name": "r²SCAN on a slab, with HSE06 for the band edges that are marked so", "program": "dft", "known_error": "Magnets with a gap are untested, and on ten faces of other crystals ionisation energies were on average 0.8 eV too low in r²SCAN and 0.4 eV off in HSE06, and up to 1.7 and 1.1 too low."}, "notes": ["The slab was started in the crystal's magnetic order, and no other was tried at the face.", "The band edges are the crystal's own, and leave out the face's states in the gap.", "The moments are sizes, for each element's outermost atoms, however deep those lie. Each is within a sphere whose radius is about 0.4 of its atom's shortest bond, so a change in that bond at the face changes the value by that alone.", "The slab's atoms weren't shaken in DFT, so any distortion that orders the orbitals at the face may have been missed. In our tests with a U on six faces whose ions have a choice of orbitals, shaking lowered two surface energies, by 12 and 23%.", "The slab is bare and stoichiometric. A learned potential (PET-OMat, with Tb for Gd) chose its cut and starting positions, from which r²SCAN relaxed it, with its middle held. A reconstruction may have been missed.", "The remaining notes are on the crystal's structure and ground state.", "The gap in r²SCAN is typically 20 to 30% too narrow, by our tests.", "r²SCAN can choose the wrong magnetic order, or give one to a crystal that really has none."], "values": {"surface_energy_J_per_m2": 0.79, "ionisation_energy_eV": 4.35, "electron_affinity_eV": 3.11, "ionisation_energy_hse06_eV": 4.93, "electron_affinity_hse06_eV": 2.97, "gap_at_face_eV": 1.14, "empty_surface_states_below_conduction_bottom_eV": 0.1, "tensile_surface_stress_averaged_over_directions_N_per_m": 0.3, "outer_atoms_move_out_from_slab_middle_A": {"Rb": 0.23, "Gd": -0.27, "Cu": -0.38, "S": {"least": -0.22, "greatest": 0.27}}, "moment_within_spheres_of_topmost_atoms_μB": {"Gd": 6.94}, "their_moment_within_spheres_in_the_crystal_μB": {"Gd": 6.95}}, "structure": {"cell": {"a": 4.009, "b": 13.836, "c": 13.821}, "sites": [["Rb", "4c", 0, 0.1062, 0.25], ["Gd", "8f", 0, 0.3656, 0.0613], ["Cu", "4c", 0, 0.8339, 0.25], ["S", "4a", 0, 0, 0], ["S", "4c", 0, 0.423, 0.25], ["S", "8f", 0, 0.2601, 0.6103]], "relaxed_in": "r²SCAN", "starting_structure": "a measured one from the Crystallography Open Database", "slab": {"atoms": 144, "thickness_A": 18.0, "surface_cell": {"a": 13.84, "b": 13.82, "gamma": 90.0}}}, "ground_state": {"method": "r²SCAN", "program": "dft", "energy_above_hull_meV_per_atom": 0, "magnetic_order": "antiferromagnetic"}, "notes_on_the_results": {"notes": ["The cut breaks 8.4 Gd–S (2.74 to 2.86 Å), 6.3 Rb–S (3.23 to 3.34 Å) and 2.1 Cu–S (2.35 Å) bonds per nm², besides 4.2 Gd–Cu (3.32 Å) contacts, for the two new faces together."]}, "run_times": {"this_property": ["The learned potential PET-OMat, first guess at the structure, which DFT may not use (16 atoms): 21 s on 4 vCPUs (Intel Xeon).", "The learned potential PET-OMat, screening and relaxations of candidate slabs, 3 runs (at most 96 atoms): from 36 s (1 face) to 5.1 min (14 faces) on 16 vCPUs, summing to 6.4 min.", "r²SCAN single point, 10 runs (spin-polarised, cell with vacuum): from 26 s (96 atoms, 1 k-point) to 3.2 min (144 atoms, 4 k-points) on 16 vCPUs (AMD EPYC), summing to 14 min.", "r²SCAN single point, 3 runs (16 atoms, spin-polarised): from 27 s (9 k-points, cell with vacuum) to 39 s (48 k-points) on 4 vCPUs (AMD EPYC), summing to 1.7 min.", "r²SCAN single point, 3 runs (spin-polarised): from 67 s (16 atoms, 30 k-points) to 12 min (32 atoms, 63 k-points) on 4 vCPUs, summing to 15 min.", "r²SCAN single point (64 atoms, 6 k-points, spin-polarised, cell with vacuum): 1.8 min on 16 vCPUs (AMD EPYC).", "r²SCAN relaxation in a fixed cell, 6 runs (spin-polarised, cell with vacuum): from 24 s (16 atoms, 16 k-points, 5 steps) to 5.4 min (64 atoms, 12 k-points, 5 steps) on 16 vCPUs (AMD EPYC), summing to 15 min.", "r²SCAN relaxation in a fixed cell (144 atoms, 4 k-points, spin-polarised, cell with vacuum, 7 steps): 7.8 min on 32 vCPUs (AMD EPYC).", "r²SCAN single point with band energies, 4 runs (spin-polarised, cell with vacuum): from 92 s (32 atoms, 15 k-points, bands at 32 k-points) to 13 min (144 atoms, 4 k-points, bands at 12 k-points) on 16 vCPUs (AMD EPYC), summing to 26 min.", "r²SCAN single point with band energies (16 atoms, 24 k-points, bands at 1 k-point, spin-polarised): 28 s on 4 vCPUs (AMD EPYC).", "HSE06 single point, 5 runs (spin-polarised): from 40 s (16 atoms, 24 k-points) to 3.8 min (32 atoms, 8 k-points, cell with vacuum) on 16 vCPUs (AMD EPYC), summing to 13 min.", "r²SCAN relaxation in a fixed cell (64 atoms, 4 k-points, spin-polarised, cell with vacuum, 5 steps): 2.0 min on 16 vCPUs (AMD EPYC).", "Together these used 26 vCPU-hours.", "These runs were for 4 cuts of its faces together."]}}